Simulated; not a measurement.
{"formula": "Ba9Y2Si6O24", "space_group": "R-3", "property": "effective masses", "method": {"name": "r²SCAN without spin–orbit coupling or phonons, as the bare bands' conductivity masses, averaged over each edge's carriers at 300 K", "program": "The DFT code and BoltzTraP2 26.3.1", "known_error": "We have no test on bands as narrow as its holes', whose masses depend strongly on the functional, and whose real carriers often hop as small polarons, while in our tests the electrons' masses of 12 semiconductors were 8% off HSE06's."}, "notes": ["A carrier's mass is the harmonic mean over directions.", "The distance to the next band is the least at one k-point, among the states within 0.1 eV of the edge.", "Coordinates of k are in the reciprocal axes of the conventional cell.", "The remaining notes are on the crystal's structure and ground state.", "The gap in r²SCAN is typically 20 to 30% too narrow, by our tests."], "structure": {"cell": {"a": 10.039, "c": 22.222}, "sites": [["Ba", "3a", 0, 0, 0], ["Ba", "6c", 0, 0, 0.3374], ["Ba", "18f", 0.0034, 0.3061, 0.5575], ["Y", "6c", 0, 0, 0.1642], ["Si", "18f", 0.0049, 0.3531, 0.4067], ["O", "18f", 0.0032, 0.1952, 0.4254], ["O", "18f", 0.0073, 0.1823, 0.7778], ["O", "18f", 0.0069, 0.8275, 0.8987], ["O", "18f", 0.0253, 0.3974, 0.3366]], "relaxed_in": "r²SCAN", "starting_structure": "a calculated one from the Materials Project"}, "values": {"electron_mass_mₑ": 0.57, "electron_masses_by_direction_mₑ": {"in the ab plane": 0.56, "along c": 0.57}, "electron_density_of_states_mass_mₑ": 0.54, "effective_density_of_conduction_states_at_300_K_per_cm3": 9.9e+18, "conduction_bottom_at": "Γ", "distance_to_the_next_conduction_band_eV": 0.08, "hole_mass_mₑ": 12, "hole_masses_by_direction_mₑ": {"in the ab plane": 14, "along c": 10}, "hole_density_of_states_mass_mₑ": 15, "effective_density_of_valence_states_at_300_K_per_cm3": 1.5e+21, "valence_top_at": "zone-boundary point k = (0, 0.5, 1)", "distance_to_the_next_valence_band_eV": 0.0}, "ground_state": {"method": "r²SCAN", "program": "dft", "energy_above_hull_meV_per_atom": 5, "magnetic_order": "none"}, "run_times": {"this_property": ["r²SCAN single point with band energies, 5 runs (41 atoms, 16 k-points): from 12 s (bands at 16 k-points) to 2.4 min (bands at 320 k-points) on 16 vCPUs (AMD EPYC), summing to 5.7 min.", "r²SCAN single point with band energies (41 atoms, 16 k-points, bands at 1 k-point): 16 s on 4 vCPUs (AMD EPYC).", "BoltzTraP2, band interpolation and Boltzmann transport (41 atoms, 15 bands, 204 irreducible k-points): 5 s on 4 vCPUs (AMD EPYC).", "Together these used 92 vCPU-minutes."]}}